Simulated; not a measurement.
{"fragment": "CHNHC", "formula": "C2H2N", "face": "CoSi₂(110)", "about": "Part of a network of reactions for the thermal atomic layer deposition of CoSi2 on itself. The slab was cut from the crystal at rev-vdW-DF2's lattice (a = 5.349 Å), and is 7.6 Å thick, with its lowest 60% of atoms held and Co and Si outermost. In rev-vdW-DF2 its surface energy is 16% above that of the lowest face that was tried, (111), at chemical potentials midway between those of the film's equilibria with its two neighbouring solids. In rev-vdW-DF2's tests of this slab with Cl, CO and an adatom, a finer k-mesh than the energies' moved an energy of adsorption by up to 0.03 eV (1.8%), a wider cell (where the site was the same) by 0.02 eV (1.3%), and more held layers by 0.03 eV (1.8%), where the percentages are of those energies' mean size.", "method": "Plane-wave PAW DFT. rev-vdW-DF2 made the structures and vibrations, from starts that learned potentials proposed, and r²SCAN+rVV10, optB88-vdW and RPBE are single points on those structures. optB88-vdW is close kin to rev-vdW-DF2, so their agreement shows little, and RPBE has no dispersion, so it binds large fragments too weakly. A star marks what is adsorbed. Each fragment is alone in its cell on a clean face, where a film that grows is crowded and rough. Energies are electronic, with no zero-point energy unless they say so. The slab is Co30Si60, with its lowest 54 atoms held, in a cell of 1.21 nm² by 22.5 Å, with a dipole correction. Its k-mesh is 2×2 shifted for structures and 3×3 shifted for energies, which are extrapolated from a Gaussian smearing of 0.2 eV. Each energy had a search for lower electronic states. rev-vdW-DF2's also tested for a magnet, and the other methods have spin only where it found one. Free molecules and solids were relaxed in rev-vdW-DF2 too, in cells and meshes of their own, and each method has one cutoff for them and the slab. Atoms count as bonded within 1.22 times the sum of their covalent radii plus 0.1 Å, and hollows of different stacking aren't told apart. Wavenumbers are with the slab held still, so by the reduced mass the stretch of a bond to one of its atoms is too low, by up to about half where that atom is much the lighter.", "search": "The learned potential PET-MAD relaxed 112 starts, which were made by docking it at random sites. It then tried 64 changes to the lowest. Another learned potential relaxed 144 more starts. DFT relaxed 3 of the proposed structures.", "known_errors": ["Against 9 binding energies of H, O and small molecules on Ru, Rh and Ir, derived from measurements, the mean absolute error was 0.33 eV (29% of the mean size) in rev-vdW-DF2, 0.49 (43%) in r²SCAN+rVV10, 0.33 (29%) in optB88-vdW and 0.29 (25%) in RPBE. In rev-vdW-DF2, all of them were too strong. RPBE's error is mostly that of NH₃ and two alkanes, which it binds too weakly or not at all. In rev-vdW-DF2, 7 differences between them of over 0.2 eV (0.61 on average) were 25% off, and 100% had the right sign. So rev-vdW-DF2 missed our pass mark (0.2 eV and 25%, with differences under 50% off and 85% right in sign). Trends between faces are barely tested. No measured case had a halogen, a precursor or a large ligand, or was on Mo or a compound.", "A random 75 early fragments were searched again, about three times as hard and from another seed. In rev-vdW-DF2 that found a state over 0.1 eV lower (3% of a mean formation energy) in 6 of them, by at most 0.8 eV. The larger ones among them had had about 50 to 65 starts on PET-MAD, where later ones have 112."], "first_starts_that_became_something_else_on_PET-MAD": {"cyclo[CCHNH]*": 13, "CHNC* + H*": 1}, "formation_energy_eV": {"reaction": "2 CH4(g) + NH3(g) → CHNHC* + 4.5 H2(g)", "rev-vdW-DF2": 2.98, "r²SCAN+rVV10": 3.24, "optB88-vdW": 2.99, "RPBE": 4.07, "range": "1.09 eV, 33% of their mean size (0.26 eV without RPBE)", "signs": "agree"}, "in_rev-vdW-DF2": {"bonded": "C to 1 Co and 1 Si; C to 2 Si", "bonds_to_the_slab_Å": {"C1–Co(s)": [1.84], "C1–Si(s)": [1.88], "C4–Si(s)": [1.93, 1.97]}, "own_bonds_Å": {"C1–N2": 1.33, "N2–H3": 1.03, "N2–C4": 1.46, "C4–H5": 1.1}, "bader_charge_e": -1.85, "bader_charges_e": {"C1": -0.32, "N2": -1.12, "H3": 0.38, "C4": -0.84, "H5": 0.06}, "work_function_eV": {"clean": 5.09, "with_it": 4.74}, "d_band_centre_of_the_bonded_atoms_when_clean_eV": -1.17, "largest_move_of_a_slab_atom_Å": 0.23, "wavenumbers_cm-1": "231 290 424 459 491 549 606 727 822 990 1136 1325 1422 2993 3226", "poses_and_their_eV_above_it_on_the_structures_mesh": [["C to 1 Co and 1 Si; C to 2 Si", 0.0], ["C to 2 Si; C to 1 Co and 1 Si", 0.09], ["C to 1 Co and 1 Si (×2)", 0.23]], "structure_Å": "C1 0.00 0.00 1.06; N2 1.15 -0.30 1.64; H3 1.75 0.46 2.01; C4 1.79 -1.57 1.35; H5 2.09 -2.14 2.25; Co(s) -1.17 -0.92 -0.01; Si(s) -0.61 1.51 0.13; Si(s) 0.64 -2.35 0.01; Si(s) 3.20 -1.29 0.00"}, "run_times": ["a search for a fragment's poses with the learned potential PET-MAD (95 atoms): 608 s on 16 vCPUs (AMD EPYC).", "relaxations with a learned potential, and not DFT (95 atoms): 22 s on one shared H100.", "rev-vdW-DF2 relaxation of a slab, 4 runs (90 to 95 atoms): 25 to 147 s each on 16 vCPUs (AMD EPYC, Intel Xeon).", "rev-vdW-DF2 single point on a slab, with a search for lower electronic states, 3 runs (90 to 95 atoms): 28 to 411 s each on 16 vCPUs (AMD EPYC, Intel Xeon).", "r²SCAN+rVV10 single point on a slab, with a search for lower electronic states, 2 runs (90 to 95 atoms): 234 to 261 s each on 16 vCPUs (Intel Xeon).", "optB88-vdW single point on a slab, with a search for lower electronic states, 2 runs (90 to 95 atoms): 46 to 54 s each on 16 vCPUs (AMD EPYC, Intel Xeon).", "RPBE single point on a slab, with a search for lower electronic states, 2 runs (90 to 95 atoms): 40 to 50 s each on 16 vCPUs (Intel Xeon).", "rev-vdW-DF2 force constants of an adsorbate by finite differences in the DFT code (95 atoms): 886 s on 16 vCPUs (Intel Xeon)."]}